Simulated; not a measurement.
{"formula": "CuIn3As2Te2", "space_group": "P-4m2", "property": "band gap", "method": {"name": "HSE06, without phonons or spin–orbit coupling, but for the values that name the coupling", "program": "dft", "known_error": "In our tests on 80 compounds of Cu or Ag, HSE06 missed the measured gap by 0.35 eV on average, and was usually too narrow."}, "notes": ["The change that spin–orbit coupling makes to the gap is from HSE06 made self-consistent with it.", "The remaining notes are on the crystal's structure and ground state.", "r²SCAN+rVV10 puts Cu's and Ag's filled d levels too high, so such a compound's gap is typically 0.6 to 1.1 eV too narrow, and can close."], "caution": "Some of these results are doubtful; see the notes after them.", "structure": {"cell": {"a": 4.342, "c": 12.299}, "sites": [["Cu", "1a", 0, 0, 0], ["In", "1d", 0, 0, 0.5], ["In", "2f", 0.5, 0.5, 0.2555], ["As", "2g", 0, 0.5, 0.3774], ["Te", "2g", 0, 0.5, 0.8889]], "relaxed_in": "r²SCAN+rVV10", "starting_structure": "a calculated one, made by putting other elements into a structure from the Materials Project or the Crystallography Open Database and relaxing it with the learned potential PET-OMat"}, "values": {"band_gap_eV": 0.5, "gap_type": "direct", "valence_top_at": "Γ", "conduction_bottom_at": "Γ", "least_direct_gap_eV": 0.5, "band_gap_with_spin_orbit_eV": 0.32, "least_direct_gap_with_spin_orbit_eV": 0.32}, "ground_state": {"method": "r²SCAN+rVV10", "program": "dft", "energy_above_hull_meV_per_atom": 1, "band_gap_eV": 0.0, "band_gap_with_spin_orbit_eV": 0.0, "magnetic_order": "none"}, "notes_on_the_results": {"notes": ["The structure was relaxed as a metal's, since r²SCAN+rVV10 leaves it no gap.", "In so narrow a gap the coupling may have inverted the bands, which this calculation doesn't check."]}, "run_times": {"this_property": ["HSE06 single point, 4 runs (8 atoms): from 27 s (72 k-points) to 39 s (50 k-points) on 16 vCPUs (AMD EPYC), summing to 2.3 min.", "HSE06 single point with band energies, 2 runs (8 atoms, bands at 3 k-points): 55 s (50 k-points) and 96 s (72 k-points) on 16 vCPUs.", "HSE06+SOC single point with band energies, 3 runs (8 atoms, 50 k-points): from 2.4 min (bands at 1 k-point) to 4.1 min (bands at 3 k-points) on 32 vCPUs (AMD EPYC), summing to 10 min.", "Together these used 6.8 vCPU-hours."]}}